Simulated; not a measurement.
{"formula": "Ba2FeTeO6", "space_group": "C2/m", "property": "electric field gradients and quadrupole couplings", "method": {"name": "r²SCAN+U (U = 2.5 eV on Fe)", "program": "dft", "known_error": "In our tests on 74 crystals, none a known magnet or with a U, 83 quadrupole couplings lay typically 10% from the measured ones, but small ones can be far off, and in four salts with nearly degenerate d orbitals Fe's Mössbauer splittings were mostly 1.6 to 3 times too large."}, "notes": ["The gradients are for atoms at rest. Vzz is the tensor's principal value of largest size. A coupling is the size of eQVzz/h, for the isotope's tabulated quadrupole moment Q (Stone, IAEA, INDC(NDS)-0833, 2021). A site's number counts its element's sites in the structure's order.", "Spin–orbit coupling is left out, which can move the gradients at and beside Te. In our tests it moved some heavy elements' by next to nothing, and Bi's in Bi₂Se₃ by over half.", "The gradients are those of the magnetic state, whose order, uneven filling of the orbitals or slight distortion can give a site a gradient or an asymmetry that the structure's symmetry forbids. Where it makes a site's atoms differ, the largest is given. An NQR line leaves out the hyperfine field of that order, which would split it.", "The remaining notes are on the crystal's structure and ground state.", "In our tests on oxides, the gap in r²SCAN with a U missed measured ones by 0.5 eV on average, and was about as often too wide as too narrow.", "r²SCAN+U can choose the wrong magnetic order, or give one to a crystal that really has none.", "With a U, an order of the d orbitals can distort a crystal far more than it really does."], "caution": "The crystal's structure or ground state is in some doubt; see the notes after the results.", "values": {"sites": {"Ba1": {"Vzz_1e21_V_per_m2": -4.73, "asymmetry": 0.4, "isotope": "137Ba", "quadrupole_coupling_size_MHz": 27.0, "highest_NQR_line_MHz": 13.8}, "Ba2": {"Vzz_1e21_V_per_m2": 2.59, "asymmetry": 0.01, "isotope": "137Ba", "quadrupole_coupling_size_MHz": 14.8, "highest_NQR_line_MHz": 7.38}, "Fe": {"Vzz_1e21_V_per_m2": 18.0, "asymmetry": 0.54}, "Te1": {"Vzz_1e21_V_per_m2": -5.56, "asymmetry": 0.12}, "Te2": {"Vzz_1e21_V_per_m2": -1.17, "asymmetry": 0.58}, "O1": {"Vzz_1e21_V_per_m2": 11.7, "asymmetry": 0.05, "Vzz_axis": "towards a neighbouring Te", "isotope": "17O", "quadrupole_coupling_size_MHz": 7.25, "highest_NQR_line_MHz": 2.17}, "O2": {"Vzz_1e21_V_per_m2": 9.45, "asymmetry": 0.27, "Vzz_axis": "towards a neighbouring Te", "isotope": "17O", "quadrupole_coupling_size_MHz": 5.85, "highest_NQR_line_MHz": 1.73}, "O3": {"Vzz_1e21_V_per_m2": 11.5, "asymmetry": 0.08, "Vzz_axis": "along its bonds to Fe and Te", "isotope": "17O", "quadrupole_coupling_size_MHz": 7.14, "highest_NQR_line_MHz": 2.14}, "O4": {"Vzz_1e21_V_per_m2": 9.58, "asymmetry": 0.31, "Vzz_axis": "towards a neighbouring Te", "isotope": "17O", "quadrupole_coupling_size_MHz": 5.93, "highest_NQR_line_MHz": 1.75}}}, "structure": {"cell": {"a": 10.162, "b": 5.891, "c": 10.12, "beta": 108.84}, "sites": [["Ba", "4i", 0.1277, 0, 0.386], ["Ba", "4i", 0.2867, 0, 0.8457], ["Fe", "4i", 0.4003, 0, 0.2103], ["Te", "2a", 0, 0, 0], ["Te", "2d", 0, 0.5, 0.5], ["O", "4i", 0.1833, 0, 0.1348], ["O", "4i", 0.3867, 0, 0.6218], ["O", "8j", 0.0557, 0.2316, 0.893], ["O", "8j", 0.1158, 0.2713, 0.6197]], "relaxed_in": "r²SCAN+U (U = 2.5 eV on Fe)", "starting_structure": "a calculated one from the Alexandria database"}, "ground_state": {"method": "r²SCAN+U", "program": "dft", "energy_above_hull_meV_per_atom": 37, "magnetic_order": "antiferromagnetic"}, "notes_on_the_results": {"notes": ["By Löwdin's projections, O1's p orbital along the axis of Vzz holds 1.51 electrons, and the two across it 1.79 each on average; O3's p orbital along the axis of Vzz holds 1.52 electrons, and the two across it 1.80 each on average; O4's p orbital along the axis of Vzz holds 1.51 electrons, and the two across it 1.77 each on average. These counts move charge from anions to cations, so they compare only between sites with like neighbours, and to about 0.03 electron. In our tests such counts followed large changes of a gradient, but not always those of about 10%.", "The remaining notes are on the crystal's structure and ground state.", "The crystal's relaxation began in space group R-3m with 20 atoms in the primitive cell, and didn't keep that symmetry.", "The electrons with a U may settle in several states, and this is the lowest that a search found in this cell."]}, "run_times": {"this_property": ["r²SCAN+U single point with electric field gradients (40 atoms, 96 k-points, spin-polarised): 3.3 min on 16 vCPUs (AMD EPYC).", "r²SCAN+U single point (40 atoms, 96 k-points, spin-polarised): 4.3 min on 16 vCPUs (AMD EPYC).", "Together these used 2.0 vCPU-hours."]}}